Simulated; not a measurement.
{"material": "amorphous Al₄₂P₂₆Si₂₃Ti₉ oxide", "family": "silicate glasses and oxynitrides", "design": {"base": "Al", "second": "P", "second_percent": 26, "third": "Ti", "third_percent": 9, "fourth": "Si", "fourth_percent": 23, "nitrogen": 0}, "nominal_atomic_percent": {"Al": 14.38, "O": 65.75, "P": 8.9, "Si": 7.88, "Ti": 3.08}, "method": "One cell of this glass, which learned potentials quenched from the melt and DFT then relaxed. One cell's values scatter about the glass's. Springs kept the hot anions from pairing. So fast a quench leaves more disorder than a real glass has, and the composition may really crystallise or unmix. VASP then calculated the cells in r²SCAN+rVV10 at one k-point, without spin. A cell counts as relaxed if no force is over 0.15 eV/Å. A learned potential proposes how the ions follow a strain or a field, and directions in which it slides are pinned. That can leave one cell's modulus a fifth too high. The moduli are Voigt's averages, an upper bound. Neighbours are counted within 1.32 times the cation's usual distance to its three nearest anions, and their means are over the cations. The mean bond length averages each kind of bond's median. The formation energy is from the elements' crystals and molecules, whose runs had their own cutoff and k-meshes, with no correction. The electrons' responses are plain r²SCAN's. The spectrum is of independent electrons on a finer mesh, with the empty bands raised by HSE06's shift. Tauc's line is fitted where α is 30,000 to 100,000 per cm, and no gap is given where it ends well below the cells' lowest transitions. The index is at 633 nm, from ε∞ in a finite field, with that spectrum's dispersion.", "check_against_measurements": {"summary": "Against measurements on dense films and bulk glasses of oxides and oxynitrides, this method's mean error, and its root-mean-square error in a change, were: density 1% low and 5% (45 cases); Young's modulus 18% low and 21% (29 cases); index 1% high and 3% (34 cases); dielectric constant κ 3% low and 37% (76 cases); Tauc gap 13% low and 23% (31 cases, and 1 with no value). Over amorphous materials of all sorts, they were 1% high and 2% for 50 bond lengths, and 1% high and 13% for 53 coordination numbers. No formation energy or thermal conductivity was compared.", "properties": {"density": {"bar": "met", "least_change_taken_as_resolved": "12%"}, "Young's modulus": {"bar": "missed, with an error in a change of 21% (23% among films), against a bar of 11% and 64% for predicting no change", "least_change_taken_as_resolved": "26%"}, "refractive index": {"bar": "missed, with an error in a change of 4.1% among films, against a bar of 3.5% and 19% for predicting no change", "least_change_taken_as_resolved": "7%"}, "dielectric constant κ": {"bar": "missed, with an error in a change of 37% (45% among films), against a bar of 15% and 90% for predicting no change", "least_change_taken_as_resolved": "57%"}, "Tauc gap": {"bar": "missed, with an error in a change of 23%, against a bar of 9% and 39% for predicting no change", "least_change_taken_as_resolved": "26%"}, "mean bond length": {"bar": "missed, with an error in a change of 2.7% among films, against a bar of 2% and 22% for predicting no change", "least_change_taken_as_resolved": "4%"}, "mean coordination number": {"bar": "missed, with an error in a change of 13% (15% among films), against a bar of 10% and 69% for predicting no change", "least_change_taken_as_resolved": "17%"}}}, "atoms_in_the_cell": {"Al": 15, "O": 67, "P": 9, "Si": 8, "Ti": 3}, "density_g_per_cm3": 2.776, "youngs_modulus_gpa": 95.526, "mean_coordination": 4.229, "mean_bond_length_angstrom": 1.699, "formation_energy_ev_per_atom": -2.905, "bulk_modulus_gpa": 72.003, "shear_modulus_gpa": 37.347, "failures": [], "structure_from_the_learned_potential": {"cubic_cell_side_angstrom": 10.81, "positions_angstrom": {"Al": [[8.851, 9.555, 5.601], [4.299, 0.507, 9.836], [9.803, 6.813, 9.5], [10.577, 10.341, 1.424], [6.966, 7.001, 1.147], [1.584, 9.895, 10.386], [3.698, 4.028, 5.949], [6.93, 0.032, 7.875], [3.303, 5.3, 2.852], [2.919, 8.0, 5.221], [10.092, 5.757, 4.246], [5.302, 7.211, 3.635], [4.863, 6.823, 7.357], [9.474, 0.645, 9.923], [2.103, 2.787, 4.208]], "O": [[8.569, 5.643, 5.085], [8.233, 0.355, 8.882], [0.264, 2.314, 4.634], [5.739, 8.003, 1.913], [5.137, 0.684, 8.243], [6.564, 6.936, 7.897], [0.577, 4.582, 0.64], [3.579, 4.198, 1.111], [6.158, 6.164, 4.966], [9.113, 0.584, 0.924], [2.27, 5.993, 10.279], [9.705, 8.865, 1.697], [6.593, 7.404, 10.342], [2.112, 8.39, 9.726], [4.782, 9.96, 10.798], [8.787, 1.768, 3.266], [5.587, 3.908, 10.298], [3.759, 7.628, 0.56], [2.305, 9.478, 4.547], [9.933, 8.441, 6.305], [9.501, 0.335, 5.417], [6.399, 9.278, 8.719], [5.087, 0.064, 5.681], [0.098, 0.188, 3.089], [2.902, 0.596, 6.8], [10.345, 7.329, 3.572], [8.575, 8.01, 9.065], [4.533, 8.324, 6.352], [7.608, 3.432, 8.491], [0.158, 7.111, 8.307], [0.302, 5.052, 5.422], [1.536, 3.79, 2.791], [5.876, 8.724, 4.254], [10.723, 10.293, 10.302], [10.022, 4.72, 2.774], [3.556, 6.932, 3.943], [0.707, 1.462, 7.918], [6.917, 4.098, 6.2], [3.878, 9.694, 2.417], [1.56, 10.066, 1.302], [8.573, 9.061, 3.93], [5.129, 5.618, 2.664], [9.168, 3.095, 6.497], [7.146, 1.617, 6.817], [5.607, 3.077, 1.85], [8.171, 7.12, 2.401], [10.536, 2.562, 1.601], [7.046, 5.222, 1.159], [1.708, 7.503, 6.307], [4.264, 1.897, 0.097], [2.582, 0.12, 9.323], [0.995, 9.663, 7.653], [2.084, 3.215, 5.999], [2.731, 1.317, 3.565], [7.086, 4.187, 3.717], [0.054, 6.925, 0.217], [8.07, 2.933, 0.749], [7.177, 9.681, 6.362], [4.116, 5.471, 6.706], [1.84, 2.715, 9.856], [1.893, 6.243, 1.945], [0.367, 3.887, 8.138], [4.607, 2.618, 6.411], [3.473, 4.085, 4.161], [10.118, 2.286, 9.744], [4.078, 7.06, 8.931], [8.783, 5.411, 9.952]], "P": [[7.768, 2.962, 7.042], [0.627, 2.649, 9.038], [4.658, 3.289, 0.56], [1.194, 6.032, 0.626], [7.188, 5.071, 5.014], [3.114, 7.317, 10.015], [0.252, 3.912, 2.031], [7.049, 7.941, 8.972], [9.209, 8.133, 2.923]], "Si": [[10.059, 1.11, 4.159], [5.681, 9.377, 5.658], [4.581, 8.956, 1.212], [0.478, 8.144, 7.115], [6.236, 4.478, 2.357], [1.772, 0.221, 7.839], [4.442, 1.095, 6.744], [8.968, 1.995, 1.685]], "Ti": [[0.277, 3.54, 6.285], [2.33, 10.473, 3.103], [7.582, 4.148, 10.249]]}}, "structure_relaxed_by_dft": {"cubic_cell_side_angstrom": 10.83, "positions_angstrom": {"Al": [[8.871, 9.57, 5.611], [4.307, 0.509, 9.849], [9.815, 6.829, 9.527], [10.607, 10.374, 1.433], [6.973, 7.01, 1.143], [1.593, 9.933, 10.411], [3.703, 4.032, 5.964], [6.94, 0.032, 7.889], [3.307, 5.308, 2.86], [2.919, 8.01, 5.23], [10.104, 5.752, 4.244], [5.304, 7.215, 3.648], [4.858, 6.836, 7.374], [9.485, 0.641, 9.949], [2.102, 2.799, 4.221]], "O": [[8.583, 5.626, 5.077], [8.222, 0.366, 8.925], [0.265, 2.331, 4.645], [5.748, 8.017, 1.914], [5.144, 0.675, 8.251], [6.558, 6.956, 7.91], [0.596, 4.594, 0.647], [3.583, 4.204, 1.105], [6.176, 6.167, 4.967], [9.145, 0.596, 0.932], [2.27, 6.021, 10.301], [9.75, 8.896, 1.724], [6.602, 7.413, 10.356], [2.116, 8.423, 9.768], [4.782, 9.984, 10.822], [8.821, 1.783, 3.275], [5.597, 3.943, 10.314], [3.779, 7.64, 0.551], [2.29, 9.483, 4.552], [9.955, 8.455, 6.316], [9.528, 0.329, 5.426], [6.415, 9.294, 8.732], [5.101, 0.049, 5.698], [0.11, 0.202, 3.097], [2.908, 0.582, 6.807], [10.354, 7.327, 3.576], [8.578, 8.013, 9.075], [4.536, 8.334, 6.361], [7.621, 3.445, 8.504], [0.157, 7.132, 8.337], [0.31, 5.064, 5.418], [1.538, 3.794, 2.796], [5.891, 8.723, 4.267], [10.75, 10.326, 10.328], [10.046, 4.723, 2.772], [3.559, 6.942, 3.956], [0.714, 1.454, 7.931], [6.937, 4.1, 6.207], [3.878, 9.704, 2.425], [1.568, 10.099, 1.309], [8.598, 9.063, 3.946], [5.134, 5.625, 2.671], [9.182, 3.104, 6.513], [7.162, 1.625, 6.84], [5.609, 3.085, 1.837], [8.191, 7.16, 2.379], [10.558, 2.575, 1.595], [7.066, 5.234, 1.172], [1.714, 7.514, 6.325], [4.289, 1.919, 0.061], [2.591, 0.126, 9.336], [1.0, 9.672, 7.666], [2.084, 3.221, 6.018], [2.728, 1.314, 3.601], [7.081, 4.184, 3.723], [0.054, 6.932, 0.224], [8.086, 2.944, 0.75], [7.198, 9.7, 6.373], [4.138, 5.469, 6.724], [1.828, 2.704, 9.875], [1.902, 6.258, 1.947], [0.372, 3.881, 8.15], [4.604, 2.612, 6.414], [3.468, 4.098, 4.177], [10.135, 2.278, 9.745], [4.058, 7.09, 8.935], [8.797, 5.426, 9.972]], "P": [[7.782, 2.972, 7.058], [0.626, 2.642, 9.045], [4.667, 3.308, 0.546], [1.198, 6.048, 0.631], [7.197, 5.069, 5.015], [3.113, 7.343, 10.034], [0.259, 3.92, 2.032], [7.054, 7.951, 8.987], [9.232, 8.148, 2.928]], "Si": [[10.087, 1.118, 4.171], [5.7, 9.383, 5.669], [4.591, 8.972, 1.218], [0.479, 8.153, 7.133], [6.241, 4.482, 2.356], [1.78, 0.21, 7.851], [4.448, 1.087, 6.749], [8.986, 2.01, 1.689]], "Ti": [[0.276, 3.552, 6.292], [2.338, 10.494, 3.116], [7.593, 4.163, 10.267]]}}, "run_times": ["melt and quench on the learned potential PET-MAD-S 1.6 (with VASP's single points, to correct its pressure), 6 runs (97 to 102 atoms): 6,925 to 13,393 s each on 4 vCPUs (AMD EPYC).", "r²SCAN+rVV10 relaxation in VASP, 6 runs (97 to 102 atoms): 219 to 896 s each on 16 vCPUs (AMD EPYC, Intel Xeon).", "r²SCAN response to a field in VASP, 4 runs (97 to 102 atoms): 1,558 to 2,461 s each on 16 vCPUs (AMD EPYC).", "r²SCAN+rVV10 force constants in VASP, 4 runs (97 to 102 atoms): 717 to 1,235 s each on 16 vCPUs (AMD EPYC).", "r²SCAN+rVV10 elastic constants in VASP, with no result: 1,536 s on 16 vCPUs (AMD EPYC).", "HSE06 levels in VASP, 4 runs (97 to 102 atoms): 149 to 427 s each on 16 vCPUs (AMD EPYC).", "r²SCAN optical spectrum in VASP, 4 runs (97 to 102 atoms): 463 to 826 s each on 16 vCPUs (AMD EPYC).", "r²SCAN response to a field in VASP (again, by damped steps, as the Born charges had missed their sum rule), 3 runs (97 to 102 atoms): 1,203 to 2,572 s each on 16 vCPUs (AMD EPYC, Intel Xeon).", "r²SCAN+rVV10 elastic constants in VASP, 5 runs (97 to 102 atoms): 940 to 2,083 s each on 16 vCPUs (AMD EPYC, Intel Xeon)."]}